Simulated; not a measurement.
{"formula": "CaAg6F8", "space_group": "R-3", "property": "vacancy", "of": {"defect": "Ag vacancy", "charge": 0}, "method": {"name": "r²SCAN supercell, relaxed in a fixed cell", "program": "dft", "known_error": "In 25 pure metals the vacancy's energy was 0.3 eV from the measured one on average and up to 1.1 eV off, and five vacancies other than O's in compounds with a gap were 0.2 to 1.1 eV too low; no alloy or metallic compound was checked, and of magnetic compounds only two oxides, whose O vacancies were 0.3 and 0.9 eV too high."}, "notes": ["Only the neutral defect was calculated, though in a crystal with a gap a charged one may cost less.", "The remaining notes are on the crystal's structure and ground state.", "r²SCAN puts Cu's and Ag's filled d levels too high, so such a compound's gap is typically 1 to 2 eV too narrow, and can close."], "structure": {"cell": {"a": 9.761, "c": 7.941}, "sites": [["Ag", "18f", -0.006, 0.2221, 0.3642], ["Ca", "3a", 0, 0, 0], ["F", "6c", 0, 0, 0.3049], ["F", "18f", 0.0472, 0.8031, 0.1074]], "relaxed_in": "r²SCAN", "starting_structure": "a calculated one from the Alexandria database"}, "values": {"formation_energy_with_its_atom_put_in_its_element_eV": null, "element_as": null, "change_of_net_moment_muB": null}, "ground_state": {"method": "r²SCAN", "program": "dft", "energy_above_hull_meV_per_atom": 63, "magnetic_order": "none"}, "notes_on_the_results": {"notes": ["Its energy isn't settled. Of the 56 atoms over 5.0 Å away, it moves 26 by more than the 0.5 Å that is allowed. The largest such move is F's 1.44 Å, so the supercell may be too small for it, or the crystal unstable. The crystal itself has a lower form, into which the defect lets it relax. With the atom put back, the supercell of 90 atoms relaxes to 13 meV per atom under the crystal, or 1.20 eV in all. There F has moved furthest, by 1.39 Å, and to within 0.1 Å the space group is P1. In a supercell of 90 atoms that repeats every 11.6 Å, the calculation gave 0.84 eV for the vacancy, against fcc Ag (space group Fm-3m). The vacancy is set against the supercell relaxed without it, which lies 1.20 eV under the undistorted crystal. The cell's net moment changed by 1.00 μB. A lone vacancy's energy in this crystal may be very different, so nothing here counts as a value. A learned potential (PET-OMat) finds the crystal itself ready to distort, as DFT does, so DFT started from the undistorted crystal. Other minima weren't looked for, and one may be lower."]}, "run_times": {"this_property": ["The learned potential PET-OMat, relaxations of a supercell with a vacancy (89 atoms, 1 defect position): 3.4 min on 16 vCPUs (Intel Xeon).", "r²SCAN relaxation in a fixed cell, 3 runs (8 k-points): from 1.7 min (90 atoms, 10 steps) to 4.1 min (89 atoms, 18 steps) on 16 vCPUs (AMD EPYC), summing to 9.5 min.", "r²SCAN single point, 4 runs: from 94 s (89 atoms, 8 k-points, spin-polarised) to 3.8 min (89 atoms, 3×3×3 k-mesh, spin-polarised) on 16 vCPUs (AMD EPYC), summing to 9.1 min.", "r²SCAN single point, 2 runs (15 atoms): 9 s (48 k-points) and 21 s (162 k-points) on 4 vCPUs (AMD EPYC).", "Together these used 5.9 vCPU-hours.", "Its runs, timed or not, include those on the perfect crystal, but not any shared ones behind its element's energy."]}}